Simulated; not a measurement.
{"material": "amorphous SiO₂/largely crystalline HfO₂ with an oxide layer of 75% Ce and 25% V", "family": "dipole layers between amorphous silica and largely crystalline hafnia", "design": {"dopant": "V", "codopant": "Ce", "share": 75}, "added_cations_1e14_per_cm2": {"Ce": 5.44, "V": 1.81}, "method": "Learned potentials made this structure. NEP89 quenched the two films, and PET-MAD relaxed them, and then, with every mass set to 25 u, melted the middle of the stack at 5000 K, held it at 3200 K for 4.5 ps, cooled it to 1400 K in 9 ps and then to 100 K, and relaxed it. r²SCAN at 500 eV (PAW, Γ point, dipole correction) then relaxed it for up to 12 steps, towards 0.12 eV/Å. Atoms tagged 0 stayed where the potentials put them, and those tagged 2 moved as one body. The undoped stacks' and crystalline oxides' values were calculated beforehand in the DFT code, with the same PAW files. A threshold shift is the vacuum step of a blank, which is the same stack with a layer of HfO₂, less this stack's.", "check_against_measurements": "This method missed its check: for six elements, differences between mean shifts were 0.32 V off, where 0.25 was allowed and predicting no change gives 0.44. That supports a large change's direction, and not its size. The other quantities are unchecked. No measured shift was compared for Ce. No measured shift was compared for V.", "limits": "There is no silicon channel, gate metal or fixed charge, and the layer was put at the interface by hand. The potentials have no explicit long-range electrostatics. PET-MAD's energies favour large dipoles more than r²SCAN's do, so it probably exaggerates differences between layers. The slab's free faces can set its gap. The melt's height is fixed by an assumed volume for each oxide, which the added thickness mostly repeats.", "note": "This is one small glass. Its step scatters from glass to glass by 0.6 to 1.2 V, depending on the layer, so only the mean of many is a prediction. A state's shares are as the DFT code divides it among the atoms, and another division would give other shares.", "zero_of_the_shifts": "The blank only adds HfO₂ to HfO₂, which should shift nothing, yet its vacuum step lies 0.26 ± 0.05 V from that of the stack with no layer, for an unknown cause. So the zero of these shifts is unsure by about that much, and those from the blank were mostly more negative than the measured ones.", "threshold_shift_of_all_cells_V": {"mean": -0.461, "standard_error": 0.061, "cells": 122, "mean_from_the_stack_with_no_layer": -0.198}, "r2SCAN": {"vacuum_step_hafnia_less_silica_eV": -0.908, "slab_gap_eV": 0.856, "highest_filled_state_shares": {"O": 0.95, "Si": 0.0, "Hf": 0.05, "V": 0.0, "Ce": 0.0}, "lowest_empty_state_shares": {"O": 0.04, "Si": 0.0, "Hf": 0.0, "V": 0.0, "Ce": 0.96}, "threshold_shift_V": -0.119, "largest_force_left_eV_per_angstrom": 0.094, "dopants": {"Ce": {"effective_coordination_number": 5.86, "oxygen_bond_angstrom": 2.278, "share_of_its_oxygens_on_Si": 0.42, "share_of_its_oxygens_on_Hf": 0.42}, "V": {"effective_coordination_number": 3.96, "oxygen_bond_angstrom": 1.712, "share_of_its_oxygens_on_Si": 0.12, "share_of_its_oxygens_on_Hf": 0.5}}, "Si_O_Si_bridges": 41, "oxygens_on_one_Si": 14, "O_O_bonds": 0}, "structure_from_the_learned_potentials": {"cell_angstrom": [10.5, 10.5, 30.0], "elements": "O Si O Si O O O O O O Si O Si O O O O Si O Si O O O Si O O Si O O O O Si Si Si O O Si O Si O O O O O O O Si Si Si O Si O Si Si O Si O O O O Si O Si Si O O O O O O Si O O Hf O O O O O O O Hf O O Hf O O Hf Hf Hf Hf O O O O O Hf O O O O O Hf O Hf Hf Hf O Hf O Hf Hf O O O Hf O Hf Hf O O O O Hf O O O O O O Hf O O Hf O O Hf O O Hf Hf O O O O O V O O O O Ce Ce O O O O V Ce Ce Ce O O O O Ce O O O", "tags": "1000110001011011010110111001100111110001110011100010011110000100000001001121121222111222111222112121122121211221121121122122122221122211211222111111111111111111111111111", "positions_angstrom": [[0.871, 3.972, 9.79], [8.499, 0.38, 6.619], [6.005, 5.307, 8.211], [9.253, 5.872, 7.154], [8.395, 1.69, 11.584], [6.91, 3.487, 10.125], [2.183, 1.842, 8.4], [8.112, 10.235, 8.062], [0.698, 2.908, 6.479], [6.078, 9.048, 9.526], [9.8, 2.844, 7.326], [9.48, 5.686, 10.914], [1.035, 2.358, 9.428], [5.594, 0.103, 7.593], [2.448, 3.453, 17.922], [6.021, 2.269, 12.395], [1.512, 9.627, 8.068], [6.168, 7.889, 10.639], [10.091, 1.973, 8.663], [9.188, 7.013, 10.04], [4.467, 4.209, 10.048], [7.318, 10.379, 5.607], [6.552, 0.976, 9.945], [1.752, 3.843, 11.193], [4.153, 1.527, 15.504], [7.854, 5.862, 6.322], [1.434, 7.113, 6.305], [1.047, 10.065, 11.409], [2.59, 8.374, 10.049], [1.994, 0.681, 6.039], [9.397, 4.352, 7.693], [1.315, 8.488, 11.067], [0.7, 10.499, 12.911], [9.104, 2.288, 12.901], [10.459, 6.013, 13.391], [5.017, 6.742, 10.286], [5.011, 2.874, 6.404], [5.503, 6.865, 6.104], [4.252, 7.87, 6.112], [7.726, 7.464, 10.526], [1.818, 7.758, 12.406], [1.789, 2.17, 10.896], [9.069, 6.907, 8.417], [4.816, 9.271, 5.396], [10.432, 7.998, 10.38], [2.552, 5.331, 11.072], [2.77, 4.621, 16.875], [2.5, 8.381, 8.46], [2.096, 2.129, 6.795], [8.59, 2.023, 6.597], [4.203, 5.522, 10.991], [5.71, 4.23, 5.823], [5.738, 3.947, 9.087], [9.247, 5.413, 12.506], [7.793, 5.92, 12.992], [6.913, 2.109, 11.035], [0.523, 2.045, 16.234], [1.685, 7.072, 7.924], [0.053, 6.23, 6.186], [9.991, 10.393, 6.313], [1.025, 9.971, 6.538], [4.536, 5.535, 12.572], [6.66, 10.376, 8.774], [6.28, 5.552, 6.61], [3.852, 8.416, 7.578], [5.303, 1.534, 5.522], [3.381, 3.003, 6.37], [5.571, 2.79, 7.949], [1.128, 8.597, 5.71], [7.868, 8.218, 14.815], [5.718, 0.02, 5.97], [2.946, 6.941, 5.619], [0.894, 5.261, 20.963], [0.227, 7.233, 20.599], [6.421, 9.163, 22.784], [9.42, 3.814, 12.615], [8.072, 5.14, 20.966], [6.419, 3.916, 22.786], [0.556, 2.388, 20.317], [8.172, 3.59, 24.597], [8.171, 8.841, 24.597], [4.669, 5.03, 23.079], [1.646, 5.809, 16.862], [1.278, 8.984, 20.833], [1.816, 9.418, 18.968], [9.92, 9.164, 22.781], [1.178, 1.148, 24.544], [8.17, 10.279, 23.071], [1.2, 1.962, 18.284], [3.995, 7.263, 16.697], [6.967, 5.116, 16.736], [9.923, 1.189, 22.59], [4.672, 1.148, 24.543], [2.917, 3.917, 22.786], [9.245, 9.983, 16.124], [8.925, 7.893, 20.558], [4.672, 10.278, 23.072], [2.427, 0.267, 17.132], [1.168, 3.588, 24.604], [0.177, 0.19, 18.707], [0.02, 1.493, 13.085], [6.42, 6.44, 22.594], [2.92, 7.694, 24.176], [0.624, 7.798, 18.63], [2.92, 2.441, 24.171], [9.871, 4.067, 20.29], [9.921, 2.443, 24.172], [8.897, 5.096, 16.431], [9.349, 1.071, 20.038], [1.166, 8.841, 24.598], [1.17, 5.028, 23.079], [6.505, 3.769, 20.382], [0.014, 7.681, 15.632], [2.923, 1.194, 22.584], [8.039, 10.384, 20.959], [3.88, 1.887, 20.729], [4.666, 3.588, 24.6], [7.678, 6.908, 19.5], [10.208, 6.422, 17.237], [9.923, 3.913, 22.785], [8.163, 1.151, 24.541], [4.589, 9.243, 15.898], [1.176, 6.4, 24.548], [1.169, 10.28, 23.071], [6.925, 3.073, 16.685], [2.925, 6.444, 22.592], [2.919, 9.168, 22.789], [9.92, 6.44, 22.594], [8.172, 6.4, 24.55], [8.291, 2.189, 14.299], [6.345, 10.462, 19.844], [6.418, 1.19, 22.585], [4.672, 8.837, 24.597], [6.421, 7.692, 24.176], [3.295, 8.346, 18.192], [6.129, 4.7, 14.893], [9.921, 7.696, 24.173], [6.674, 5.089, 18.808], [5.722, 1.986, 19.77], [6.418, 2.442, 24.169], [8.172, 5.03, 23.077], [4.67, 6.397, 24.554], [4.182, 5.327, 17.228], [4.61, 3.881, 20.986], [5.986, 7.035, 16.362], [2.636, 1.044, 19.505], [9.454, 8.801, 14.939], [10.065, 9.46, 13.446], [9.7, 2.785, 18.412], [3.591, 6.98, 14.776], [4.654, 0.004, 20.968], [6.979, 9.216, 16.823], [6.053, 2.528, 14.586], [6.842, 0.533, 15.798], [1.736, 3.8, 12.824], [5.167, 0.184, 17.957], [5.902, 8.193, 12.212], [4.084, 0.187, 16.651], [8.679, 1.785, 16.666], [6.014, 6.749, 13.78], [2.085, 6.019, 13.58], [8.276, 2.69, 20.596], [8.312, 7.384, 17.659], [7.92, 0.586, 18.496], [6.464, 8.534, 19.174], [1.941, 2.173, 14.658], [2.768, 4.098, 15.315], [9.7, 5.712, 19.104], [1.978, 0.193, 13.869]]}, "structure_after_r2SCAN": {"cell_angstrom": [10.5, 10.5, 30.0], "elements": "O Si O Si O O O O O O Si O Si O O O O Si O Si O O O Si O O Si O O O O Si Si Si O O Si O Si O O O O O O O Si Si Si O Si O Si Si O Si O O O O Si O Si Si O O O O O O Si O O Hf O O O O O O O Hf O O Hf O O Hf Hf Hf Hf O O O O O Hf O O O O O Hf O Hf Hf Hf O Hf O Hf Hf O O O Hf O Hf Hf O O O O Hf O O O O O O Hf O O Hf O O Hf O O Hf Hf O O O O O V O O O O Ce Ce O O O O V Ce Ce Ce O O O O Ce O O O", "tags": "1000110001011011010110111001100111110001110011100010011110000100000001001121121222111222111222112121122121211221121121122122122221122211211222111111111111111111111111111", "positions_angstrom": [[0.83, 4.011, 9.743], [8.499, 0.38, 6.619], [6.005, 5.307, 8.211], [9.253, 5.872, 7.154], [8.385, 1.721, 11.592], [6.933, 3.497, 10.101], [2.183, 1.842, 8.4], [8.112, 10.235, 8.062], [0.698, 2.908, 6.479], [6.066, 9.051, 9.494], [9.8, 2.844, 7.326], [9.629, 5.908, 10.997], [1.037, 2.391, 9.41], [5.594, 0.103, 7.593], [2.394, 3.72, 17.875], [5.998, 2.309, 12.342], [1.512, 9.627, 8.068], [6.158, 7.907, 10.605], [10.091, 1.973, 8.663], [9.2, 7.125, 10.021], [4.486, 4.217, 10.072], [7.318, 10.379, 5.607], [6.557, 0.973, 9.947], [1.726, 3.924, 11.135], [4.07, 1.742, 15.382], [7.854, 5.862, 6.322], [1.434, 7.113, 6.305], [1.071, 10.204, 11.364], [2.571, 8.414, 10.053], [1.994, 0.681, 6.039], [9.397, 4.352, 7.693], [1.253, 8.618, 11.002], [0.671, 10.638, 12.852], [9.097, 2.415, 12.857], [10.415, 6.019, 13.563], [5.01, 6.767, 10.25], [5.011, 2.874, 6.404], [5.503, 6.865, 6.104], [4.252, 7.87, 6.112], [7.711, 7.475, 10.509], [1.618, 7.84, 12.356], [1.823, 2.259, 10.874], [9.069, 6.907, 8.417], [4.816, 9.271, 5.396], [10.363, 8.232, 10.262], [2.539, 5.392, 10.983], [2.67, 4.878, 16.809], [2.5, 8.381, 8.46], [2.096, 2.129, 6.795], [8.59, 2.023, 6.597], [4.188, 5.561, 10.956], [5.71, 4.23, 5.823], [5.738, 3.947, 9.087], [9.256, 5.535, 12.541], [7.783, 6.023, 12.978], [6.918, 2.124, 11.006], [0.466, 2.288, 16.147], [1.685, 7.072, 7.924], [0.053, 6.23, 6.186], [9.991, 10.393, 6.313], [1.025, 9.971, 6.538], [4.483, 5.614, 12.543], [6.66, 10.376, 8.774], [6.28, 5.552, 6.61], [3.852, 8.416, 7.578], [5.303, 1.534, 5.522], [3.381, 3.003, 6.37], [5.571, 2.79, 7.949], [1.128, 8.597, 5.71], [7.799, 8.4, 14.748], [5.718, 0.02, 5.97], [2.946, 6.941, 5.619], [0.789, 5.482, 20.832], [0.114, 7.472, 20.537], [6.327, 9.336, 22.677], [9.372, 3.924, 12.481], [7.994, 5.326, 20.863], [6.324, 4.089, 22.679], [0.448, 2.615, 20.228], [8.077, 3.763, 24.49], [8.077, 9.015, 24.49], [4.575, 5.204, 22.972], [1.573, 6.09, 16.82], [1.144, 9.277, 20.729], [1.694, 9.668, 18.858], [9.826, 9.338, 22.674], [1.083, 1.321, 24.437], [8.075, 10.452, 22.964], [1.138, 2.24, 18.219], [3.919, 7.505, 16.608], [6.712, 5.245, 16.701], [9.829, 1.363, 22.483], [4.577, 1.321, 24.436], [2.823, 4.09, 22.679], [9.135, 10.248, 15.99], [8.798, 8.101, 20.528], [4.577, 10.451, 22.965], [2.369, 0.529, 17.025], [1.074, 3.761, 24.497], [0.08, 0.48, 18.56], [0.032, 1.652, 13.024], [6.326, 6.614, 22.487], [2.825, 7.867, 24.069], [0.519, 8.053, 18.556], [2.825, 2.614, 24.064], [9.763, 4.316, 20.151], [9.826, 2.617, 24.065], [8.62, 5.517, 16.43], [9.298, 1.27, 20.017], [1.071, 9.014, 24.491], [1.076, 5.202, 22.972], [6.406, 3.995, 20.32], [-0.036, 7.97, 15.552], [2.828, 1.367, 22.477], [7.957, 10.581, 20.863], [3.776, 2.112, 20.662], [4.572, 3.761, 24.493], [7.612, 7.163, 19.389], [10.093, 6.729, 17.156], [9.829, 4.086, 22.678], [8.069, 1.324, 24.434], [4.544, 9.444, 15.827], [1.082, 6.574, 24.441], [1.075, 10.454, 22.964], [6.886, 3.229, 16.621], [2.83, 6.617, 22.485], [2.824, 9.342, 22.682], [9.825, 6.613, 22.487], [8.078, 6.573, 24.442], [8.319, 2.37, 14.276], [6.258, 10.718, 19.788], [6.324, 1.364, 22.478], [4.577, 9.011, 24.49], [6.327, 7.865, 24.069], [3.18, 8.608, 18.065], [5.978, 4.821, 14.823], [9.826, 7.869, 24.066], [6.54, 5.348, 18.759], [5.628, 2.215, 19.701], [6.324, 2.616, 24.062], [8.078, 5.203, 22.97], [4.576, 6.571, 24.446], [4.127, 5.536, 17.096], [4.513, 4.114, 20.885], [5.934, 7.242, 16.332], [2.541, 1.29, 19.421], [9.364, 9.033, 14.839], [9.959, 9.652, 13.319], [9.694, 3.161, 18.261], [3.56, 7.159, 14.693], [4.549, 0.218, 20.856], [6.929, 9.42, 16.775], [6.049, 2.593, 14.517], [6.702, 0.765, 15.669], [1.681, 3.919, 12.766], [5.092, 0.457, 17.867], [5.87, 8.258, 12.164], [4.025, 0.406, 16.563], [8.678, 2.002, 16.649], [5.975, 6.844, 13.746], [2.059, 6.132, 13.522], [8.196, 2.885, 20.416], [8.348, 7.877, 17.641], [7.856, 0.816, 18.401], [6.38, 8.798, 19.04], [1.893, 2.338, 14.591], [2.6, 4.313, 15.264], [9.556, 6.019, 19.016], [1.9, 0.306, 13.878]]}, "run_times": ["melt and quench of 2 cells with the learned potential PET-MAD, 64 runs (169 atoms): 2,076 to 7,426 s each on 4 vCPUs (AMD EPYC, Intel Xeon).", "r²SCAN relaxation, 126 runs (169 atoms): 527 to 4,284 s each on 16 vCPUs (AMD EPYC, Intel Xeon).", "HSE06 single point, 4 runs (169 atoms): 1,064 to 1,341 s each on 16 vCPUs (AMD EPYC, Intel Xeon).", "r²SCAN relaxation, with no result as it passed its time limit: 21,604 s on 16 vCPUs (Intel Xeon)."]}